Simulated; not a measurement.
{"material": "amorphous Y₀.₆Er₀.₄O₁.₅ on SiGe", "family": "amorphous insulators on silicon, germanium and other cubic channels", "design": {"channel": "SiGe", "host": "Y", "guest": "Er", "share": 0.4, "nitrogen": 0}, "what": "one periodic stack of amorphous Y₀.₆Er₀.₄O₁.₅ and SiGe(001), with two interfaces", "formula": "Er18Y28Ge44O85Si44", "method": "A stack is periodic, with two abrupt interfaces on SiGe(001), and has no native oxide, interlayer, hydrogen or fixed charge. The insulator has just enough extra anions to take the electrons of the faces' cut bonds. The channel is an unstrained, ordered cell of eight atoms, and not a random alloy. The insulator was melted and quenched between the faces by the learned potential PET-MAD, with every mass set to 25 u, under restraints that keep the channel whole, its back bonds free of anions, the anions apart and the film unpolarised. Then r²SCAN relaxed it for up to about eight steps at one k-point, with the channel's inner planes held, and lined up the two sides by the potentials at their atoms. The insulator's edges are medians over 6 cells of the glass alone, which PET-MAD quenched and r²SCAN relaxed. They are from PBE0 with 1/ε∞ of exact exchange, in one snapshot of PET-MAD's zero-point and 300 K vibrations. The channel's edges are HSE06's at r²SCAN's lattice, with the valence edge raised as spin–orbit coupling raises r²SCAN's. The code is our DFT code, but for the channel's lattice and spin–orbit shift and the glass's ε∞, which are VASP's.", "check_against_measurements": {"summary": "This method failed its check, against internal photoemission from one group on 12 channels and photoemission from seven groups on silicon. Between channels, a change in the insulator's conduction edge over the channel's valence edge was 0.68 eV off (root mean square), where 0.5 was allowed and predicting no change gives 0.70. A change of insulator was 0.69 eV off for electrons, against 0.64, and 0.87 for holes, against 0.92. Without silica, both were about twice as far off as predicting no change. Against internal photoemission, the conduction edges of insulators other than silica lay 0.5 eV too low on silicon, on average, and 0.5 eV too high on germanium. Barriers for holes were 0.7 eV too high on average, and Al₂O₃'s and HfO₂'s on silicon 0.9 to 2.3 eV too high. Nine of the alloy channels weren't compared, SiGe among them. The channel's gap, which the barrier for electrons subtracts, is unchecked, as are the density, the permittivity and the bonds.", "properties": {}}, "known_limit": "Where our DFT code holds a lanthanide's 4f shell in the core, it uses pslibrary's PAW files with an added f projector. That projector was set by agreement with VASP, so a repeat in VASP isn't wholly independent.", "caveats": ["The potential feels no long-range field, and it sets where the ions near the interface end up, and so the interface's dipole. Melting eight pairs again in r²SCAN moved their mean barriers by up to 0.7 eV, and the standard errors leave that out.", "A stack has a gap if r²SCAN gives it over 0.3 eV at its one k-point. The others are averaged in, and the mean is unsound if they are the majority.", "The learned potential treated Er as Y. DFT has Er with its 4f shell in the core, so the edges leave out any 4f levels.", "By our own rule, a cell is partly crystallised if its cations' strongest Bragg peak is over half a perfect crystal's. Glassy ones have 0.15 to 0.4 of it, and some lie between.", "The hybrid's gaps of these glasses can miss those of real films by about 2 eV either way. Silica's is 9.9 eV against a measured 8.9 (Afanas'ev and Stesmans, 2000)."], "this_stack": {"electron_barrier_ev": 1.69, "hole_barrier_ev": 3.037, "r2scan_gap_at_one_k_point_ev": 1.017}, "mean_of_all_stacks": {"electron_barrier_ev": 1.859, "hole_barrier_ev": 2.867, "percent_with_a_gap": 100.0}, "partly_crystallised": false, "strongest_bragg_peak_of_the_cations": 0.311, "mean_atom_of_the_channel_faces": {"bonds_to_insulator_anions": 2.062, "bonds_to_insulator_cations": 0.0, "bonds_along_the_face": 0.0, "share_with_under_four_bonds": 0.0}, "largest_force_left_ev_angstrom": 0.157, "quench_ps": 13.8, "structure_from_learned_potential": {"lattice_angstrom": [[11.106, 0.0, 0.0], [0.0, 11.106, 0.0], [0.0, 0.0, 32.495]], "sites_fractional": [["Si", 0.0755, 0.0057, 0.4512], ["Ge", 0.2404, 0.2384, 0.4209], ["Si", 0.9948, 0.4621, 0.4258], ["Ge", 0.28, 0.7709, 0.4299], ["Si", 0.4849, 0.9847, 0.4332], ["Ge", 0.7763, 0.2583, 0.4177], ["Si", 0.5346, 0.5227, 0.4256], ["Ge", 0.7469, 0.7447, 0.4225], ["Si", 0.1221, 0.371, 0.3784], ["Ge", 0.3845, 0.1152, 0.3842], ["Si", 0.1243, 0.8847, 0.3914], ["Ge", 0.3856, 0.6254, 0.3849], ["Si", 0.6285, 0.3797, 0.3826], ["Ge", 0.903, 0.1035, 0.3852], ["Si", 0.6238, 0.8875, 0.3853], ["Ge", 0.8919, 0.6177, 0.3865], ["Si", 0.9991, 0.2437, 0.3397], ["Ge", 0.2456, 0.999, 0.3427], ["Si", 0.0085, 0.7542, 0.3451], ["Ge", 0.2515, 0.5044, 0.3416], ["Si", 0.5041, 0.2501, 0.3425], ["Ge", 0.7517, 0.0073, 0.3421], ["Si", 0.5066, 0.755, 0.3424], ["Ge", 0.7531, 0.5062, 0.3411], ["Si", 0.1223, 0.125, 0.2991], ["Ge", 0.3778, 0.375, 0.2991], ["Si", 0.1223, 0.625, 0.2991], ["Ge", 0.3778, 0.875, 0.2991], ["Si", 0.6223, 0.125, 0.2991], ["Ge", 0.8778, 0.375, 0.2991], ["Si", 0.6223, 0.625, 0.2991], ["Ge", 0.8778, 0.875, 0.2991], ["Si", 0.0027, 0.0, 0.2563], ["Ge", 0.2472, 0.25, 0.2563], ["Si", 0.0027, 0.5, 0.2563], ["Ge", 0.2472, 0.75, 0.2563], ["Si", 0.5027, 0.0, 0.2563], ["Ge", 0.7472, 0.25, 0.2563], ["Si", 0.5027, 0.5, 0.2563], ["Ge", 0.7472, 0.75, 0.2563], ["Si", 0.1223, 0.375, 0.2136], ["Ge", 0.3778, 0.125, 0.2136], ["Si", 0.1223, 0.875, 0.2136], ["Ge", 0.3778, 0.625, 0.2136], ["Si", 0.6223, 0.375, 0.2136], ["Ge", 0.8778, 0.125, 0.2136], ["Si", 0.6223, 0.875, 0.2136], ["Ge", 0.8778, 0.625, 0.2136], ["Si", 0.0027, 0.25, 0.1709], ["Ge", 0.2472, 0.0, 0.1709], ["Si", 0.0027, 0.75, 0.1709], ["Ge", 0.2472, 0.5, 0.1709], ["Si", 0.5027, 0.25, 0.1709], ["Ge", 0.7472, 0.0, 0.1709], ["Si", 0.5027, 0.75, 0.1709], ["Ge", 0.7472, 0.5, 0.1709], ["Si", 0.1223, 0.125, 0.1282], ["Ge", 0.3778, 0.375, 0.1282], ["Si", 0.1223, 0.625, 0.1282], ["Ge", 0.3778, 0.875, 0.1282], ["Si", 0.6223, 0.125, 0.1282], ["Ge", 0.8778, 0.375, 0.1282], ["Si", 0.6223, 0.625, 0.1282], ["Ge", 0.8778, 0.875, 0.1282], ["Si", 0.0033, 0.0006, 0.0855], ["Ge", 0.2464, 0.253, 0.0833], ["Si", 0.0012, 0.5027, 0.0848], ["Ge", 0.2579, 0.7397, 0.0861], ["Si", 0.5033, 0.005, 0.0857], ["Ge", 0.7468, 0.2498, 0.0854], ["Si", 0.5038, 0.5025, 0.0824], ["Ge", 0.7482, 0.7499, 0.0828], ["Si", 0.1201, 0.3818, 0.0407], ["Ge", 0.3891, 0.136, 0.0413], ["Si", 0.1257, 0.8642, 0.0484], ["Ge", 0.3914, 0.6338, 0.0359], ["Si", 0.628, 0.3766, 0.0408], ["Ge", 0.8854, 0.1329, 0.0429], ["Si", 0.6237, 0.8852, 0.0421], ["Ge", 0.8856, 0.6293, 0.0393], ["Si", 0.9817, 0.2747, 0.9979], ["Ge", 0.263, 0.9825, 0.0104], ["Si", 0.0344, 0.7375, 0.9991], ["Ge", 0.2336, 0.5223, 0.9972], ["Si", 0.5321, 0.2385, 0.9953], ["Ge", 0.7449, 0.0231, 0.9993], ["Si", 0.4951, 0.7932, 0.9937], ["Ge", 0.7702, 0.4865, 0.9966], ["O", 0.0303, 0.9041, 0.7965], ["O", 0.0115, 0.4603, 0.7835], ["O", 0.887, 0.8569, 0.8837], ["Y", 0.5983, 0.4702, 0.6745], ["Y", 0.3662, 0.6367, 0.7393], ["Er", 0.1979, 0.8415, 0.8292], ["Y", 0.1803, 0.1776, 0.8432], ["O", 0.7752, 0.7909, 0.4732], ["O", 0.6132, 0.1028, 0.6005], ["O", 0.6279, 0.6309, 0.4401], ["Y", 0.1712, 0.493, 0.8247], ["Er", 0.6477, 0.1669, 0.9067], ["O", 0.864, 0.0916, 0.5475], ["Er", 0.3882, 0.305, 0.7255], ["O", 0.6235, 0.3486, 0.5413], ["O", 0.6545, 0.7026, 0.8671], ["O", 0.8234, 0.7976, 0.6284], ["Y", 0.3399, 0.8574, 0.6417], ["Er", 0.2351, 0.2082, 0.6474], ["O", 0.1891, 0.0127, 0.6314], ["O", 0.2266, 0.1796, 0.7127], ["O", 0.3533, 0.5534, 0.8034], ["O", 0.0233, 0.8909, 0.564], ["O", 0.538, 0.259, 0.7628], ["O", 0.0537, 0.9361, 0.7091], ["Y", 0.8468, 0.6417, 0.6747], ["O", 0.0531, 0.2561, 0.6228], ["O", 0.1635, 0.3597, 0.8742], ["O", 0.2407, 0.3074, 0.7923], ["O", 0.0189, 0.2056, 0.9559], ["O", 0.5029, 0.0617, 0.4752], ["O", 0.1219, 0.6689, 0.8479], ["Er", 0.8896, 0.3334, 0.6574], ["O", 0.8949, 0.3614, 0.4405], ["Er", 0.1632, 0.5647, 0.6619], ["Er", 0.0905, 0.3949, 0.5741], ["O", 0.2801, 0.4528, 0.9525], ["O", 0.5714, 0.7787, 0.953], ["Y", 0.0295, 0.7721, 0.7473], ["Y", 0.7218, 0.9753, 0.6355], ["O", 0.4955, 0.2756, 0.9489], ["O", 0.2526, 0.7033, 0.4788], ["Y", 0.0205, 0.0903, 0.5877], ["Y", 0.5029, 0.4014, 0.8095], ["O", 0.5311, 0.5084, 0.6102], ["Er", 0.5649, 0.893, 0.7351], ["O", 0.3193, 0.1398, 0.8855], ["O", 0.0814, 0.4998, 0.4625], ["O", 0.5099, 0.7359, 0.7708], ["Y", 0.4837, 0.6857, 0.8373], ["Y", 0.9606, 0.3374, 0.9043], ["Er", 0.0125, 0.0044, 0.9316], ["O", 0.7175, 0.9809, 0.7016], ["O", 0.5625, 0.0103, 0.785], ["O", 0.7204, 0.6281, 0.5518], ["O", 0.7062, 0.5334, 0.9516], ["Y", 0.2672, 0.1224, 0.5131], ["O", 0.2231, 0.7766, 0.7596], ["O", 0.7735, 0.3112, 0.8923], ["O", 0.6519, 0.6523, 0.6675], ["Y", 0.3546, 0.5739, 0.5911], ["Y", 0.0249, 0.8624, 0.6381], ["O", 0.9087, 0.0382, 0.6426], ["O", 0.3376, 0.6669, 0.6676], ["Y", 0.001, 0.7043, 0.8988], ["O", 0.639, 0.1414, 0.9834], ["O", 0.4318, 0.191, 0.5446], ["O", 0.5247, 0.9989, 0.9033], ["Y", 0.903, 0.0002, 0.8359], ["O", 0.9448, 0.0151, 0.4726], ["Er", 0.5367, 0.2772, 0.5992], ["O", 0.8906, 0.3789, 0.9783], ["Y", 0.8555, 0.9086, 0.5242], ["Y", 0.7604, 0.4482, 0.5694], ["Er", 0.3296, 0.9547, 0.918], ["O", 0.9863, 0.8149, 0.9606], ["O", 0.9635, 0.4997, 0.6306], ["O", 0.3195, 0.963, 0.5526], ["O", 0.4617, 0.7054, 0.5542], ["O", 0.3894, 0.9244, 0.7042], ["O", 0.1241, 0.1487, 0.4476], ["Y", 0.2341, 0.986, 0.7383], ["Y", 0.8248, 0.5064, 0.7682], ["O", 0.3122, 0.2883, 0.4681], ["Y", 0.6752, 0.1637, 0.7989], ["O", 0.955, 0.2422, 0.7109], ["O", 0.2137, 0.4594, 0.7152], ["O", 0.2412, 0.4957, 0.5416], ["O", 0.5244, 0.879, 0.6201], ["Er", 0.3637, 0.3516, 0.9062], ["O", 0.5377, 0.2278, 0.849], ["O", 0.7176, 0.0448, 0.8561], ["O", 0.4089, 0.8632, 0.4453], ["O", 0.9173, 0.3746, 0.5414], ["O", 0.7238, 0.2221, 0.4681], ["O", 0.8563, 0.6803, 0.7422], ["O", 0.2107, 0.7343, 0.6016], ["O", 0.2359, 0.4263, 0.6208], ["O", 0.383, 0.8456, 0.8572], ["Er", 0.1016, 0.3262, 0.7446], ["O", 0.1458, 0.9084, 0.8908], ["O", 0.1108, 0.208, 0.5398], ["O", 0.6869, 0.4609, 0.8126], ["O", 0.7134, 0.3475, 0.628], ["O", 0.1934, 0.0231, 0.9637], ["O", 0.6666, 0.8737, 0.5445], ["O", 0.9146, 0.53, 0.8898], ["Er", 0.2034, 0.8181, 0.5386], ["O", 0.0034, 0.1343, 0.8726], ["Y", 0.8988, 0.0572, 0.7171], ["Er", 0.6855, 0.8664, 0.9034], ["Er", 0.514, 0.9916, 0.5584], ["Y", 0.6082, 0.7109, 0.5085], ["O", 0.1239, 0.6363, 0.9773], ["Er", 0.4532, 0.0392, 0.8392], ["Y", 0.5352, 0.2703, 0.4912], ["O", 0.4804, 0.4775, 0.7279], ["O", 0.3744, 0.8793, 0.983], ["O", 0.7926, 0.0035, 0.9471], ["O", 0.485, 0.4816, 0.8728], ["O", 0.1721, 0.9535, 0.4846], ["O", 0.8516, 0.1055, 0.7801], ["O", 0.4259, 0.2748, 0.659], ["Er", 0.2696, 0.5003, 0.4796], ["Y", 0.9137, 0.2199, 0.5012], ["O", 0.0371, 0.7087, 0.6798], ["Y", 0.6206, 0.7102, 0.6046], ["Y", 0.7066, 0.5094, 0.8856], ["O", 0.2713, 0.0294, 0.8038], ["O", 0.4792, 0.4699, 0.4683], ["O", 0.7909, 0.4593, 0.7027]]}, "structure_after_r2scan": {"lattice_angstrom": [[11.106, 0.0, 0.0], [0.0, 11.106, 0.0], [0.0, 0.0, 32.495]], "sites_fractional": [["Si", 0.0732, 0.9965, 0.4536], ["Ge", 0.2371, 0.2328, 0.4235], ["Si", 0.9941, 0.4561, 0.4271], ["Ge", 0.2779, 0.7616, 0.4323], ["Si", 0.4804, 0.9772, 0.4342], ["Ge", 0.7742, 0.2559, 0.418], ["Si", 0.5282, 0.5164, 0.4267], ["Ge", 0.7404, 0.7364, 0.4244], ["Si", 0.1198, 0.3644, 0.3796], ["Ge", 0.3816, 0.1122, 0.3859], ["Si", 0.1253, 0.8782, 0.3939], ["Ge", 0.3819, 0.6203, 0.3855], ["Si", 0.6263, 0.3758, 0.3835], ["Ge", 0.9, 0.1011, 0.3856], ["Si", 0.6228, 0.8817, 0.3869], ["Ge", 0.8894, 0.6151, 0.3887], ["Si", 0.9952, 0.2406, 0.3396], ["Ge", 0.2428, 0.9955, 0.3434], ["Si", 0.0061, 0.7519, 0.3459], ["Ge", 0.2478, 0.4994, 0.3419], ["Si", 0.5015, 0.2476, 0.3427], ["Ge", 0.7484, 0.004, 0.3422], ["Si", 0.5038, 0.7526, 0.3429], ["Ge", 0.7518, 0.5041, 0.3418], ["Si", 0.1223, 0.125, 0.2991], ["Ge", 0.3778, 0.375, 0.2991], ["Si", 0.1223, 0.625, 0.2991], ["Ge", 0.3778, 0.875, 0.2991], ["Si", 0.6223, 0.125, 0.2991], ["Ge", 0.8778, 0.375, 0.2991], ["Si", 0.6223, 0.625, 0.2991], ["Ge", 0.8778, 0.875, 0.2991], ["Si", 0.0027, 0.0, 0.2563], ["Ge", 0.2472, 0.25, 0.2563], ["Si", 0.0027, 0.5, 0.2563], ["Ge", 0.2472, 0.75, 0.2563], ["Si", 0.5027, 0.0, 0.2563], ["Ge", 0.7472, 0.25, 0.2563], ["Si", 0.5027, 0.5, 0.2563], ["Ge", 0.7472, 0.75, 0.2563], ["Si", 0.1223, 0.375, 0.2136], ["Ge", 0.3778, 0.125, 0.2136], ["Si", 0.1223, 0.875, 0.2136], ["Ge", 0.3778, 0.625, 0.2136], ["Si", 0.6223, 0.375, 0.2136], ["Ge", 0.8778, 0.125, 0.2136], ["Si", 0.6223, 0.875, 0.2136], ["Ge", 0.8778, 0.625, 0.2136], ["Si", 0.0027, 0.25, 0.1709], ["Ge", 0.2472, 0.0, 0.1709], ["Si", 0.0027, 0.75, 0.1709], ["Ge", 0.2472, 0.5, 0.1709], ["Si", 0.5027, 0.25, 0.1709], ["Ge", 0.7472, 0.0, 0.1709], ["Si", 0.5027, 0.75, 0.1709], ["Ge", 0.7472, 0.5, 0.1709], ["Si", 0.1223, 0.125, 0.1282], ["Ge", 0.3778, 0.375, 0.1282], ["Si", 0.1223, 0.625, 0.1282], ["Ge", 0.3778, 0.875, 0.1282], ["Si", 0.6223, 0.125, 0.1282], ["Ge", 0.8778, 0.375, 0.1282], ["Si", 0.6223, 0.625, 0.1282], ["Ge", 0.8778, 0.875, 0.1282], ["Si", 0.0021, 0.0002, 0.0858], ["Ge", 0.2462, 0.2516, 0.0837], ["Si", 0.9997, 0.5016, 0.0846], ["Ge", 0.2574, 0.7397, 0.0862], ["Si", 0.5019, 0.005, 0.0857], ["Ge", 0.7459, 0.2481, 0.0853], ["Si", 0.5031, 0.501, 0.0825], ["Ge", 0.7472, 0.7497, 0.0832], ["Si", 0.1157, 0.3747, 0.041], ["Ge", 0.3833, 0.1311, 0.0404], ["Si", 0.1218, 0.8622, 0.0485], ["Ge", 0.3888, 0.6309, 0.0358], ["Si", 0.6225, 0.3702, 0.0402], ["Ge", 0.8812, 0.1273, 0.0424], ["Si", 0.6201, 0.8824, 0.0424], ["Ge", 0.8799, 0.6264, 0.0388], ["Si", 0.9755, 0.2687, 0.9978], ["Ge", 0.2571, 0.9776, 0.0093], ["Si", 0.032, 0.7329, 0.9999], ["Ge", 0.2309, 0.5142, 0.9996], ["Si", 0.5274, 0.229, 0.9947], ["Ge", 0.7396, 0.0174, 0.999], ["Si", 0.4898, 0.7921, 0.9946], ["Ge", 0.7638, 0.4796, 0.9973], ["O", 0.0147, 0.8773, 0.7998], ["O", 0.0001, 0.4251, 0.79], ["O", 0.8724, 0.8446, 0.8852], ["Y", 0.5885, 0.4524, 0.6756], ["Y", 0.3441, 0.6191, 0.7358], ["Er", 0.185, 0.8283, 0.8293], ["Y", 0.1671, 0.1701, 0.8424], ["O", 0.7657, 0.781, 0.4758], ["O", 0.6062, 0.0918, 0.6009], ["O", 0.6215, 0.6237, 0.4423], ["Y", 0.166, 0.4826, 0.8255], ["Er", 0.6265, 0.1562, 0.9025], ["O", 0.8527, 0.0858, 0.5478], ["Er", 0.397, 0.2691, 0.7239], ["O", 0.6176, 0.333, 0.5424], ["O", 0.6349, 0.696, 0.8686], ["O", 0.8075, 0.7878, 0.6302], ["Y", 0.3245, 0.8535, 0.6373], ["Er", 0.2229, 0.1998, 0.6473], ["O", 0.1725, 0.008, 0.6322], ["O", 0.2185, 0.1788, 0.7122], ["O", 0.35, 0.5475, 0.8036], ["O", 0.0105, 0.8837, 0.564], ["O", 0.5537, 0.2546, 0.7594], ["O", 0.0412, 0.929, 0.7124], ["Y", 0.8346, 0.6277, 0.6777], ["O", 0.0398, 0.2485, 0.6244], ["O", 0.157, 0.3488, 0.8746], ["O", 0.2437, 0.3019, 0.7906], ["O", 0.0086, 0.1971, 0.9557], ["O", 0.4959, 0.0537, 0.4769], ["O", 0.1136, 0.6565, 0.8493], ["Er", 0.8821, 0.3265, 0.6595], ["O", 0.8917, 0.3579, 0.4426], ["Er", 0.1406, 0.5655, 0.6591], ["Er", 0.0868, 0.3778, 0.5744], ["O", 0.2742, 0.4464, 0.9541], ["O", 0.5673, 0.7761, 0.9541], ["Y", 0.022, 0.7571, 0.7478], ["Y", 0.7101, 0.9677, 0.6372], ["O", 0.4823, 0.2601, 0.9485], ["O", 0.2497, 0.6947, 0.482], ["Y", 0.0077, 0.0838, 0.5889], ["Y", 0.4889, 0.3848, 0.8104], ["O", 0.5187, 0.4797, 0.6119], ["Er", 0.5417, 0.8829, 0.7296], ["O", 0.3064, 0.1264, 0.8842], ["O", 0.081, 0.4891, 0.4647], ["O", 0.4981, 0.7236, 0.7625], ["Y", 0.4818, 0.6848, 0.8288], ["Y", 0.9412, 0.3255, 0.9032], ["Er", 0.0055, 0.9949, 0.9311], ["O", 0.7026, 0.9739, 0.7036], ["O", 0.5296, 0.9912, 0.7816], ["O", 0.7067, 0.613, 0.5538], ["O", 0.6956, 0.525, 0.9527], ["Y", 0.2633, 0.1109, 0.515], ["O", 0.2156, 0.7719, 0.7606], ["O", 0.7541, 0.3003, 0.892], ["O", 0.64, 0.6342, 0.6678], ["Y", 0.3483, 0.5572, 0.5956], ["Y", 0.0095, 0.8504, 0.6362], ["O", 0.8968, 0.0282, 0.6438], ["O", 0.3249, 0.6561, 0.6634], ["Y", 0.9846, 0.692, 0.8981], ["O", 0.6349, 0.1344, 0.9817], ["O", 0.4266, 0.177, 0.5468], ["O", 0.5089, 0.9886, 0.9018], ["Y", 0.8931, 0.9843, 0.8369], ["O", 0.9417, 0.0078, 0.4746], ["Er", 0.53, 0.2641, 0.5995], ["O", 0.8844, 0.3733, 0.9786], ["Y", 0.8442, 0.9028, 0.5245], ["Y", 0.7524, 0.4339, 0.5708], ["Er", 0.3172, 0.9453, 0.9167], ["O", 0.9875, 0.8057, 0.9598], ["O", 0.9516, 0.4936, 0.6356], ["O", 0.3131, 0.9446, 0.5581], ["O", 0.4536, 0.69, 0.5589], ["O", 0.3709, 0.9202, 0.7004], ["O", 0.1255, 0.1387, 0.4513], ["Y", 0.2207, 0.9763, 0.7378], ["Y", 0.816, 0.4809, 0.771], ["O", 0.307, 0.2827, 0.4714], ["Y", 0.6595, 0.1296, 0.7955], ["O", 0.9518, 0.2397, 0.7133], ["O", 0.1698, 0.4951, 0.7193], ["O", 0.2342, 0.4835, 0.5446], ["O", 0.5171, 0.872, 0.6217], ["Er", 0.3445, 0.3371, 0.9087], ["O", 0.5291, 0.2021, 0.8442], ["O", 0.7046, 0.0254, 0.8562], ["O", 0.4048, 0.8564, 0.4479], ["O", 0.9126, 0.361, 0.5441], ["O", 0.7185, 0.2171, 0.4685], ["O", 0.8562, 0.652, 0.7454], ["O", 0.1823, 0.7302, 0.6035], ["O", 0.2199, 0.413, 0.6248], ["O", 0.3719, 0.8358, 0.8539], ["Er", 0.1023, 0.3291, 0.7435], ["O", 0.136, 0.9029, 0.8895], ["O", 0.1129, 0.1988, 0.5441], ["O", 0.6623, 0.4734, 0.8131], ["O", 0.7079, 0.3323, 0.6293], ["O", 0.1854, 0.0139, 0.9624], ["O", 0.6547, 0.8623, 0.546], ["O", 0.8967, 0.5184, 0.8902], ["Er", 0.1906, 0.8093, 0.5403], ["O", 0.9919, 0.1233, 0.8731], ["Y", 0.8902, 0.0528, 0.7169], ["Er", 0.6723, 0.8594, 0.9031], ["Er", 0.5072, 0.9818, 0.5604], ["Y", 0.5971, 0.6995, 0.5104], ["O", 0.1223, 0.6288, 0.9813], ["Er", 0.4307, 0.0242, 0.8378], ["Y", 0.5288, 0.2606, 0.4916], ["O", 0.4464, 0.4517, 0.7228], ["O", 0.369, 0.8764, 0.9823], ["O", 0.7882, 0.9878, 0.9479], ["O", 0.4726, 0.4442, 0.8749], ["O", 0.1655, 0.9431, 0.4887], ["O", 0.842, 0.0837, 0.7804], ["O", 0.4176, 0.2476, 0.658], ["Er", 0.2654, 0.4935, 0.4829], ["Y", 0.9029, 0.2115, 0.5009], ["O", 0.0199, 0.706, 0.6798], ["Y", 0.6137, 0.7028, 0.6062], ["Y", 0.6851, 0.5006, 0.8865], ["O", 0.2518, 0.0204, 0.8037], ["O", 0.4718, 0.4653, 0.4699], ["O", 0.7781, 0.4438, 0.7046]]}, "definitions": "The barrier for holes is the channel's valence edge less the insulator's, and that for electrons is the insulator's conduction edge less the channel's. By our own rule, the glass's valence edge passes over one filled level for every 20 anions, which in oxides usually puts it 0.2 to 0.7 eV under the highest, and with nitrogen can put it further. Its conduction edge passes over up to as many empty levels that are spread over fewer than ten atoms.", "run_times": ["r²SCAN and HSE06 on the channel's crystal in our DFT code (8 atoms): 40 s on 16 vCPUs (AMD EPYC).", "melt, quench and vibrations of the glass with PET-MAD, 6 runs (100 atoms): 2,174 to 2,250 s each on 4 vCPUs (AMD EPYC).", "r²SCAN relaxation of the glass in our DFT code, 6 runs (100 atoms): 109 to 441 s each on 16 vCPUs (AMD EPYC, Intel Xeon).", "levels of the glass in our DFT code, once with HSE06 and twice with dielectric-dependent PBE0, 6 runs (100 atoms): 219 to 550 s each on 16 vCPUs (AMD EPYC, Intel Xeon).", "melt and quench of the insulator on the channel with PET-MAD, 10 runs (219 atoms): 588 to 1,283 s each on 16 vCPUs (AMD EPYC, Intel Xeon).", "r²SCAN relaxation of the stack in our DFT code, 10 runs (219 atoms): 233 to 487 s each on 16 vCPUs (AMD EPYC, Intel Xeon)."]}